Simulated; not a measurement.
{"step": "AlH(CH3)2* → AlH(CH3)* + CH3*", "covered_by": "Al*, 12 in the cell, or 12.8 a nm²", "face": "NiAl(110)", "about": "Part of a network of reactions for the thermal atomic layer deposition of NiAl on itself. The slab was cut from the crystal at rev-vdW-DF2's lattice (a = 2.881 Å), and is 6.2 Å thick, with its lowest 50% of atoms held and Al and Ni outermost. In rev-vdW-DF2 it had the lowest surface energy of 8 endings of 5 low-index faces that aren't polar, each in its smallest cell, at chemical potentials midway between those of the film's equilibria with its two neighbouring solids. In rev-vdW-DF2's tests of this slab with Cl, CO and an adatom, a finer k-mesh than the energies' moved an energy of adsorption by up to 0.02 eV (1.2%), a wider cell (where the site was the same) by 0.01 eV (1.1%), and more held layers by 0.04 eV (2.9%), where the percentages are of those energies' mean size.", "method": "Plane-wave PAW DFT in our DFT code. rev-vdW-DF2 made the structures and vibrations, from starts that learned potentials proposed, and r²SCAN+rVV10, optB88-vdW and RPBE are single points on those structures. optB88-vdW is close kin to rev-vdW-DF2, so their agreement shows little. RPBE has no dispersion, so it binds large fragments too weakly, to the slab and to each other. A star marks what is adsorbed. Energies are electronic, with no zero-point energy unless they say so. PET-MAD ran with D3 dispersion. The slab is Al32Ni32, with its lowest 32 atoms held, in a cell of 0.94 nm² by 25 Å, with a dipole correction. Its k-mesh is 2×2 shifted for structures and 3×3 for energies, which are extrapolated from a Gaussian smearing of 0.2 eV. Each energy had a search for lower electronic states. rev-vdW-DF2's also tested for a magnet, and the other methods have spin only where it found one. In a bond or a structure the slab's atoms are marked (s) and the layer's (l), and z is from the slab's highest atom under the layer alone. Atoms count as bonded within 1.22 times the sum of their covalent radii plus 0.1 Å, and hollows of different stacking aren't told apart. Wavenumbers are with the slab held still, so by the reduced mass the stretch of a bond to one of its atoms is too low, by up to about half where that atom is much the lighter. The layer is held still too, so the stretch of a heavy atom's bond to one of its light atoms can be several times too low. The layer serves as the surface. Its atoms stay near their places in the lowest arrangement found in which all touch the slab, and none of the slab's moves by over about 1.8 Å. Each energy is taken against that layer alone. Whatever the equation names is added to the whole layer. Whether such a layer would form, or last at a process's temperature, isn't tested here. Each reactant and product is at its lowest found, in a cell of its own with the whole layer.", "the_layer_alone_in_rev-vdW-DF2": {"copies_by_their_bonds": {"Al to 2 Al and 2 Ni": 8, "Al to 2 Al": 4}, "contacts_of_bonding_length_between_copies": {"Al–Al": 24}}, "search": "The learned potential PET-MAD began 18 scans and 40 guesses with the bonds half made, and refined the lowest. DFT tried 3 of its lowest paths, and a lower one may exist. Moves between sites are taken to be faster than the step.", "known_errors": ["Against 15 barriers of small molecules on Ru, Rh, Ir and NiAl, derived from measurements (three are those of functionals that match molecular beams, one of them RPBE), the mean absolute error was 0.41 eV (46% of the mean size) in rev-vdW-DF2, 0.50 (55%) in r²SCAN+rVV10, 0.35 (39%) in optB88-vdW and 0.16 (18%) in RPBE. On average rev-vdW-DF2 put the 7 from the gas 0.56 eV (77%) too low, the 5 splittings on the surface 0.29 eV (31%) too low and the 3 recombinations 0.28 eV (22%) too high. In rev-vdW-DF2, 29 differences between them of over 0.2 eV (0.87 on average) were 58% off, and 86% had the right sign. So rev-vdW-DF2 missed our pass mark (0.2 eV and 25%, with differences under 50% off and 85% right in sign). RPBE met it. Trends between faces are barely tested. No measured case had a halogen, a precursor or a large ligand, or was on Mo or a silicide.", "In all 26 whole reactions that were checked against tabulated enthalpies (of metal halides, carbonyls and RuO₄), all four methods put the way from the gaseous precursor to the film too far uphill, by a mean 1.6 to 1.9 eV a molecule (47% to 57% of the mean size). Their spread doesn't show this error, and how it's shared among the steps is unknown.", "That check is of clean faces. Among spectators only two values were checked, water's binding among O on Ru and CO's barrier to burning among O on Rh (with 0.44 of a layer, against the measured 0.5), and the mean absolute error was 0.18 eV (20% of the mean size) in rev-vdW-DF2, 0.33 (37%) in r²SCAN+rVV10, 0.18 (21%) in optB88-vdW and 0.27 (30%) in RPBE. These are too few for a pass.", "A lower arrangement may exist. A fragment that is no step's reactant has seldom had such a start.", "Of 161 random states and tops on covered faces, a search twice as long from another seed found one lower by over 0.1 eV for 29 (18%), by 1.12 eV at most, and only a higher one for 25. It found one for 1 of the 2 that had none.", "In 14 random cases with no spin in the narrower cells, VASP's r²SCAN+rVV10 gave the saddles' heights over their two ends within 0.008 eV of this program's on average (1.0% of their mean size), and 0.04 eV at worst."], "outcome": "The top is a saddle that was converged on DFT's forces, with a negative curvature along its mode. DFT relaxations from its two sides gave the structures before and after it. Those could stop at 0.05 eV/Å, so either may be a shelf and no true minimum.", "top_above_the_reactants_eV": {"covered": {"rev-vdW-DF2": 0.27, "r²SCAN+rVV10": 0.31, "optB88-vdW": 0.29, "RPBE": 0.2, "range": "0.11 eV, 41% of their mean size (0.04 eV without RPBE)"}, "clean": {"rev-vdW-DF2": 0.39, "r²SCAN+rVV10": 0.31, "optB88-vdW": 0.43, "RPBE": 0.53}}, "top_above_the_free_molecule_eV": {"covered": {"rev-vdW-DF2": -1.11, "r²SCAN+rVV10": -1.17, "optB88-vdW": -1.14, "RPBE": -0.63, "range": "0.54 eV, 53% of their mean size (0.06 eV without RPBE)", "signs": "agree"}, "clean": {"rev-vdW-DF2": -1.4, "r²SCAN+rVV10": -1.78, "optB88-vdW": -1.29, "RPBE": -0.54}}, "top_above_the_products_eV": {"covered": {"rev-vdW-DF2": 0.23, "r²SCAN+rVV10": 0.31, "optB88-vdW": 0.21, "RPBE": 0.4, "range": "0.19 eV, 66% of their mean size (0.10 eV without RPBE)"}, "clean": {"rev-vdW-DF2": 0.11, "r²SCAN+rVV10": 0.2, "optB88-vdW": 0.04, "RPBE": 0.13}}, "reaction_energy_eV": {"covered": {"rev-vdW-DF2": 0.04, "r²SCAN+rVV10": 0.0, "optB88-vdW": 0.08, "RPBE": -0.2, "range": "0.28 eV, of values near zero (0.08 eV without RPBE)", "signs": "differ, but only by RPBE's"}, "clean": {"rev-vdW-DF2": 0.28, "r²SCAN+rVV10": 0.11, "optB88-vdW": 0.39, "RPBE": 0.39}}, "rise_of_the_top_from_the_clean_face_eV": {"rev-vdW-DF2": 0.29, "r²SCAN+rVV10": 0.61, "optB88-vdW": 0.15, "RPBE": -0.09, "range": "0.70 eV, 246% of their mean size (0.46 eV without RPBE)", "signs": "differ, but only by RPBE's"}, "rates": {"about": "By transition-state theory, at kT/h over the highest in free energy of the top and the two sides, with no tunnelling, diffusion or count of equivalent paths. Where two fragments meet, a constant is per site, and is to be multiplied by both coverages. The adsorbate's atoms vibrate harmonically on a rigid slab, with imaginary modes and those under 50 cm⁻¹ raised to that, which understates the entropy of what is loosely bound. They leave out the layer's own vibrations and the entropy of its arrangements.", "°C": [200, 300, 400], "forward": {"rev-vdW-DF2_zero_point_change_to_the_top_eV": -0.03, "rev-vdW-DF2_prefactor_over_the_top_at_300_°C_per_s": "3.1e+12", "log10_rate_constant_per_s": {"rev-vdW-DF2": [9.9, 10.3, 10.7], "r²SCAN+rVV10": [9.4, 10.0, 10.4], "optB88-vdW": [9.7, 10.2, 10.5], "RPBE": [10.7, 11.0, 11.3], "range": [1.3, 1.0, 0.9], "range_without_RPBE": [0.5, 0.3, 0.3]}}, "backward": {"rev-vdW-DF2_zero_point_change_to_the_top_eV": -0.01, "rev-vdW-DF2_prefactor_over_the_top_at_300_°C_per_s": "6.2e+11", "log10_rate_constant_per_s": {"rev-vdW-DF2": [9.4, 9.8, 10.1], "r²SCAN+rVV10": [8.6, 9.2, 9.6], "optB88-vdW": [9.6, 10.0, 10.3], "RPBE": [7.7, 8.4, 8.9], "range": [1.9, 1.6, 1.4], "range_without_RPBE": [1.0, 0.8, 0.7]}}, "from_the_gas": {"about": "Of an ideal gas that is trapped at every collision, and then either leaves or takes this step, on 15 sites a nm².", "collisions_per_site_and_s_at_10_Pa": [11000.0, 9600.0, 8900.0], "log10_chance_per_collision": {"rev-vdW-DF2": [0.0, 0.0, 0.0], "r²SCAN+rVV10": [0.0, 0.0, 0.0], "optB88-vdW": [0.0, 0.0, 0.0], "RPBE": [0.0, -0.3, -0.7], "range": [0.0, 0.3, 0.7], "range_without_RPBE": [0.0, 0.0, 0.0]}}}, "in_rev-vdW-DF2": {"apart": {"AlH(CH3)2*": "Al to 2 Al; H to 1 Al", "AlH(CH3)*": "Al to 4 Al; H to 1 Al", "CH3*": "C to 1 Al"}, "along_the_path": {"before": {"eV_against_the_top_on_the_structures_mesh": -0.15, "parting_Al1–C2_Å": 2.11, "bonded": "Al to 3 Al; C to 1 Al; H to 1 Al"}, "top": {"eV_against_the_top_on_the_structures_mesh": 0.0, "parting_Al1–C2_Å": 2.86, "bonded": "Al to 3 Al; C to 1 Al; H to 1 Al"}, "after": {"eV_against_the_top_on_the_structures_mesh": -0.4, "parting_Al1–C2_Å": 4.83, "bonded": "Al to 4 Al; C to 1 Al; H to 1 Al"}}, "at_the_top": {"bonds_to_the_slab_Å": {"Al1–Al(l)": [2.54, 2.79, 3.01], "C2–Al(l)": [2.02], "H10–Al(l)": [1.81]}, "own_bonds_Å": {"Al1–C6": 1.96, "Al1–H10": 1.75}, "bader_charge_e": -1.15, "bader_charges_e": {"Al1": 1.13, "C2": -0.75, "C6": -0.72}, "work_function_eV": {"the_layer_alone": 4.4, "with_it": 4.14}, "wavenumbers_cm-1": "70i 62 80 96 116 134 149 156 217 441 510 542 624 629 646 650 1120 1165 1169 1224 1386 1393 1395 1407 2908 2938 2963 3010 3013 3023", "structure_Å": "Al1 0.00 0.00 4.32; C2 0.75 -2.55 5.38; H3 1.61 -2.04 5.84; H4 0.80 -3.61 5.69; H5 -0.18 -2.17 5.82; C6 0.78 0.90 5.87; H7 1.88 0.89 5.81; H8 0.48 0.43 6.82; H9 0.45 1.95 5.89; H10 -1.69 -0.34 4.61; Al(l) 0.88 -2.71 3.37; Al(l) -2.39 -0.40 2.93; Al(l) 0.17 -0.54 1.85"}}, "doubts": ["Some of these results are doubtful; see the notes after them."], "notes_on_the_results": {"doubts": ["In rev-vdW-DF2 2 of 6 starts of AlH(CH3)* didn't stay as they were. The lowest of those became Al(CH3)* + H*, 0.43 eV below the given state, which may be short-lived.", "CH3* moves an atom of the slab or the layer by 0.93 Å, so it doesn't simply lie on the face as that was cut.", "The top moves an atom of the slab or the layer by 0.8 Å, so it doesn't simply lie on the face as that was cut."]}, "run_times": ["a search for a fragment's layers with the learned potential PET-MAD (84 atoms): 852 s on 16 vCPUs (AMD EPYC).", "anneals by molecular dynamics, and relaxations with a learned potential, and not DFT (76 atoms): 113 s on one shared H100.", "relaxations with a learned potential, and not DFT (76 atoms): 1 s on one shared H100.", "rev-vdW-DF2 relaxation of a slab in our DFT code, 5 runs (76 atoms): 21 to 77 s each on 16 vCPUs (AMD EPYC, Intel Xeon).", "rev-vdW-DF2 single point on a slab in our DFT code, with a search for lower electronic states, 4 runs (76 to 86 atoms): 26 to 177 s each on 16 vCPUs (AMD EPYC).", "a search for a fragment's poses with the learned potential PET-MAD (86 atoms): 817 s on 16 vCPUs (AMD EPYC).", "a search for a step's saddles with the learned potential PET-MAD (86 atoms): 705 s on 16 vCPUs (Intel Xeon).", "rev-vdW-DF2 search for a saddle and its ends in our DFT code, with the learned potential PET-MAD choosing the steps (86 atoms): 716 s on 16 vCPUs (Intel Xeon).", "r²SCAN+rVV10 single point on a slab in our DFT code, with a search for lower electronic states, 2 runs (76 to 86 atoms): 89 to 98 s each on 16 vCPUs (AMD EPYC).", "optB88-vdW single point on a slab in our DFT code, with a search for lower electronic states, 2 runs (76 to 86 atoms): 43 to 64 s each on 16 vCPUs (Intel Xeon).", "RPBE single point on a slab in our DFT code, with a search for lower electronic states, 2 runs (76 to 86 atoms): 23 to 81 s each on 16 vCPUs (AMD EPYC, Intel Xeon).", "rev-vdW-DF2 force constants of an adsorbate by finite differences in our DFT code, 2 runs (86 atoms): 557 to 581 s each on 16 vCPUs (Intel Xeon)."]}